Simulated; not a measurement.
{"formula": "K2CdPb", "space_group": "Cmcm", "property": "Pockels effect", "method": {"name": "the symmetry of the structure as r²SCAN relaxed it, within 0.03 Å", "program": "dft", "known_error": "It is exact for that structure, but the relaxation can lose a weak distortion, and can't find one that the starting structure's symmetry forbids."}, "notes": ["The values leave out spin–orbit coupling.", "The remaining notes are on the crystal's structure and ground state.", "A measured crystal that otherwise matches it is reported with a distortion to a lower symmetry, which the calculated one lacks.", "The crystal's relaxation began in space group Ama2 with 8 atoms in the primitive cell, and ended within 0.03 Å of the higher symmetry of space group Cmcm.", "The ground state's two gaps alone don't show whether spin–orbit coupling has inverted the bands.", "Without spin–orbit coupling, the gap in r²SCAN of a compound of Pb, Bi or Po can be far wider than the real one, as it is in PbTe and Bi₂Te₃."], "structure": {"cell": {"a": 11.027, "b": 8.646, "c": 6.504}, "sites": [["K", "8g", 0.1736, 0.354, 0.25], ["Cd", "4a", 0, 0, 0], ["Pb", "4c", 0, 0.7285, 0.25]], "relaxed_in": "r²SCAN", "starting_structure": "a measured one from the Crystallography Open Database"}, "values": {"largest_r_pm_per_V": 0.0, "largest_n3r_pm_per_V": 0.0, "largest_n3r_over_the_permittivity_along_the_field_pm_per_V": 0.0}, "ground_state": {"method": "r²SCAN", "program": "dft", "energy_above_hull_meV_per_atom": 0, "magnetic_order": "none"}, "notes_on_the_results": {"notes": ["It is zero, since the crystal has an inversion centre."]}}